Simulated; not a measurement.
{"subject": "GaAs with Se on 1.56% of the As sites (3.4×10²⁰ cm⁻³)", "series": ["Dopants on 1.56% of the As sites of GaAs (3.4×10²⁰ cm⁻³)", "Se on As in GaAs"], "host": {"name": "GaAs", "space_group": "F-43m", "conventional_vectors_ang": {"a": [5.668, 0.0, 0.0], "b": [0.0, 5.668, 0.0], "c": [0.0, 0.0, 5.668]}, "about": "Its lattice was relaxed beforehand in our DFT code, with r²SCAN.", "conduction_edge_at": "Γ", "valence_edge_at": "Γ"}, "cell": {"about": "One neutral dopant in a periodic cell with the undoped lattice, so the dopants form an ordered array, all of them substitutional, with no pairs, clusters or compensating defects. It doesn't show whether so much can be dissolved, or how much of it would be active in a real sample. In particular, one neutral dopant can't form a negative DX centre by taking another's electron.", "formula": "Ga64As63Se", "nearest_dopants_apart_ang": 16.0, "vectors_ang": [[0.0, 11.336, 11.336], [11.336, 0.0, 11.336], [11.336, 11.336, 0.0]]}, "structure": {"method": "r²SCAN in VASP 6.6.1 (our patched build), on a k-mesh of 3×3×3, through Γ, with our own optimiser. PBEsol first relaxed 6 starts with no symmetry in a cell of 64 atoms: the dopant on its site, with its neighbours moved out or in, with a bond broken in either of two ways, and shaken. r²SCAN then relaxed the lowest few there, each with the symmetry that it nearly had, and the best once more with no symmetry and a bond stretched. The lowest, and up to three others that might be lower at this concentration, were then relaxed in this cell. A form with less symmetry is taken only if it's lower by about 0.03 eV. In r²SCAN, a dopant whose valence differs from the replaced atom's began with a moment, and unless one is given lost it, or was lower without it. A hybrid's own relaxation, which wasn't run, might trap a carrier that this leaves free.", "site": "As site, beside 4 Ga", "point_group": "-43m", "keeps_the_site's_symmetry": true, "dopant's_move_ang": 0.0, "bonds_ang": ["Ga 2.559", "Ga 2.559", "Ga 2.559", "Ga 2.559"], "the_replaced_atom's_bonds_ang": ["Ga 2.454", "Ga 2.454", "Ga 2.454", "Ga 2.454"], "atoms_near_the_dopant_ang": ["Se 0.000 0.000 0.000", "Ga 1.477 1.477 -1.477", "Ga -1.477 -1.477 -1.477", "Ga 1.477 -1.477 1.477", "Ga -1.477 1.477 1.477", "As 2.841 2.841 0.014", "As -2.841 -2.841 0.014", "As 2.841 0.014 2.841", "As -0.014 -2.841 2.841", "As -2.841 0.014 -2.841", "As -0.014 2.841 -2.841", "As 0.014 2.841 2.841", "As -2.841 -0.014 2.841", "As -2.841 2.841 -0.014", "As 0.014 -2.841 -2.841", "As 2.841 -0.014 -2.841", "As 2.841 -2.841 -0.014"]}, "lattice_strain": {"no_result": "It's left out, as this cell's k-mesh is too coarse. "}, "bands": {"method": "Each method is a self-consistent run in VASP 6.6.1 (our patched build) on the structure above, with a Gaussian smearing of 0.08 eV and no spin–orbit coupling. Our own script unfolds its orbitals by projecting them on the host's Bloch states. A doped cell's band edge is where most of the weight of the host's edge state has gone, so the dopant's own states may lie in the gap beyond it. Where the dopant splits degenerate states, an edge or valley is the mean of those that fold onto one k-point of the cell. Changes are from the same cell with no dopant, and an edge's own shift is against the mean potential at the cores of the host's atoms beyond the dopant's neighbours. A share on an atom is that of the weight within all the atoms' spheres. Carriers count as free where over half of their orbital (or 35%, if that gives a whole number of them) lies on the host's few states nearest the edge, or nearly all on its nearest dozen, and the edge itself holds some. Two filled orbitals that share one such state evenly count as one. The plane waves reach 430 eV, with the PAW files As_GW, Ga_d_GW and Se_GW. The undoped host's Fermi surface for that many carriers comes from fine k-meshes of its primitive cell, in the same method, at 0 K, and gives the rigid bands' values. The unfolded band's shift and slope at 4 pairs of k-points then give the values with the dopant, and those with the same carriers in a uniform background in its place. Those points lie away from the array's Bragg planes, on HSE06's surface for the nearest of 0.5, 1, 2 or 3 carriers in the cell. An ordered array also slows an orbital just by mixing in the host's states that it folds nearby, as a random alloy wouldn't. So the slope is divided by that which the same mixture of up to 14 of the nearest would have in the rigid bands. The Fermi level and the edges keep the array's repulsion between those states, except among nearly level ones, whose mean is taken. The optical mass is ne²/ε₀ωp², with ωp unscreened, so a measured plasma edge lies lower by about √ε∞. It has no enhancement by phonons. None of these functionals has the carriers' dynamical screening, which narrows a real doped crystal's gap, and only the hybrid has part of their exchange. The absorption edge is the lowest vertical transition that the carriers don't block, whether or not it's allowed, with no excitons or band tails. The band that holds no carriers is taken to shift as its edge does. The array folds host states near the conduction edge onto each other, and the dopant's self-consistent potential mixes them. The scattering potential is the root-mean-square matrix element between those that first become nearly level, about 0.43 eV from the edge and 0.96 Å⁻¹ apart, times the cell's volume. Where a second band is nearly level at the same wavevector, the mean includes the element with it too, which may be zero by symmetry. In the Born approximation the rate of scattering between them goes as its square. It isn't a mobility, and says nothing of scattering between other states. It's left out where the dopant mixes them strongly with further levels.", "known_error": "The masses missed our check against measured plasma energies: for 10 pairs of host and dopant, HSE06's median error was 32%, and the meta-GGAs' 19 to 34%. In HSE06, Mo in In₂O₃ got no mass, and counts as a miss. P in Ge was within 1%, Sn in In₂O₃ about 10% too light, C in GaAs 45% too heavy, and Nb in SrTiO₃ 65% too light. Two labs' masses for Al in ZnO themselves differ by a factor of 1.8. The rise of the absorption edge, or of the Fermi level over the valence edge, missed our check: for 10 donors in oxides and GaN, HSE06's was always above the measured one, by a median of 0.24 eV, or 82%, and the meta-GGAs' by 0.23 to 0.29 eV. It had the right order in 39 of the 41 pairs of one lab's samples that differ by over 0.05 eV. The gap's narrowing by carriers missed our check: for Si in β-Ga₂O₃ and Zn in GaAs, HSE06 gave only about 12% of that inferred from measurements, and the meta-GGAs about 5%. In our tests on F in ZnO and Al in Si, a cutoff of 620 eV with finer grids moved the meta-GGAs' change of gap, Fermi level and mass by at most 1%. For Al in 54 atoms of Si, a finer k-mesh moved HSE06's by 3%, 1% and under 1%. The array's shape matters. For 147 dopants in two shapes of cell, scaled to one concentration, r²SCAN's change of gap differed by a median of 0.012 eV (28% of it), and for one in ten by over 0.04 eV, or more than its own size. Between two shapes of cell, for 120 donors and acceptors in r²SCAN, the dopant's effect on the Fermi level differed by a median of 0.006 eV (2% of its depth), and for one in ten by over 0.04 eV (9%). Its effect on the mass differed by under 4% of the mass for nine in ten. ", "r²SCAN, a meta-GGA": {"k_mesh": "3×3×3, through Γ", "spin": "It was run without spin.", "outcome": "Each dopant gives 1 free electron to the host's conduction band, or 3.4×10²⁰ cm⁻³.", "gap_change_eV": -0.029, "conduction_edge": {"shift_eV": -0.063, "weight_kept_percent": 95, "on_the_dopant_percent": 1.5}, "valence_edge": {"shift_eV": -0.034, "weight_kept_percent": 99, "on_the_dopant_percent": 0.7}, "next_valleys": [{"band": "conduction", "at": "L", "from_the_edge_when_undoped_eV": 0.41, "change_eV": 0.021}], "free_electrons": {"with_the_dopant": {"fermi_level_above_the_conduction_edge_eV": 0.648, "fermi_level_above_the_valence_edge_eV": 1.544, "absorption_edge's_rise_eV": 0.645, "optical_mass_in_electron_masses": 0.18, "unscreened_plasma_energy_eV": 1.62}, "undoped_in_a_uniform_background": {"gap_change_eV": -0.002, "fermi_level_above_the_conduction_edge_eV": 0.623, "absorption_edge's_rise_eV": 0.647, "optical_mass_in_electron_masses": 0.175, "unscreened_plasma_energy_eV": 1.65}, "undoped_with_rigid_bands": {"fermi_level_above_the_conduction_edge_eV": 0.624, "absorption_edge's_rise_eV": 0.651, "optical_mass_in_electron_masses": 0.175, "unscreened_plasma_energy_eV": 1.64, "states_at_the_fermi_level_per_eV_cm3": 2.4e+21}, "rigid_bands'_change_with_spin_orbit_coupling": {"fermi_level's_depth_eV": -0.001, "optical_mass_percent": 1}}, "band_at_the_fermi_surface": {"slope_over_the_undoped_band's": 0.97, "at_each_pair_of_k_points": [0.96, 0.96, 0.96, 0.99], "with_only_the_seven_nearest_put_down_to_the_array": 0.96, "with_the_array's_own_slowing": 0.93, "weight_kept_percent": 98, "on_the_dopant_percent": 3.5, "mostly_in_its_shell": "s", "on_the_replaced_atom_when_undoped_percent": 0.6}, "scattering_potential_for_electrons_eV_ang3": 100.0}, "TASK, a meta-GGA made for band gaps": {"k_mesh": "3×3×3, through Γ", "spin": "It was run without spin.", "outcome": "Each dopant gives 1 free electron to the host's conduction band, or 3.4×10²⁰ cm⁻³.", "gap_change_eV": -0.036, "conduction_edge": {"shift_eV": -0.07, "weight_kept_percent": 93, "on_the_dopant_percent": 1.7}, "valence_edge": {"shift_eV": -0.034, "weight_kept_percent": 99, "on_the_dopant_percent": 0.6}, "next_valleys": [{"band": "conduction", "at": "L", "from_the_edge_when_undoped_eV": 0.338, "change_eV": 0.026}], "free_electrons": {"with_the_dopant": {"fermi_level_above_the_conduction_edge_eV": 0.566, "fermi_level_above_the_valence_edge_eV": 2.073, "absorption_edge's_rise_eV": 0.562, "optical_mass_in_electron_masses": 0.193, "unscreened_plasma_energy_eV": 1.56}, "undoped_in_a_uniform_background": {"gap_change_eV": -0.006, "fermi_level_above_the_conduction_edge_eV": 0.538, "absorption_edge's_rise_eV": 0.563, "optical_mass_in_electron_masses": 0.187, "unscreened_plasma_energy_eV": 1.59}, "undoped_with_rigid_bands": {"fermi_level_above_the_conduction_edge_eV": 0.539, "absorption_edge's_rise_eV": 0.571, "optical_mass_in_electron_masses": 0.188, "unscreened_plasma_energy_eV": 1.59, "states_at_the_fermi_level_per_eV_cm3": 2.5e+21}}, "band_at_the_fermi_surface": {"slope_over_the_undoped_band's": 0.97, "at_each_pair_of_k_points": [0.96, 0.96, 0.96, 1.0], "with_only_the_seven_nearest_put_down_to_the_array": 0.96, "with_the_array's_own_slowing": 0.93, "weight_kept_percent": 98, "on_the_dopant_percent": 3.5, "mostly_in_its_shell": "s", "on_the_replaced_atom_when_undoped_percent": 0.6}, "scattering_potential_for_electrons_eV_ang3": 110.0}, "LAK, a meta-GGA made for gaps and bonding": {"k_mesh": "3×3×3, through Γ", "spin": "It was run without spin.", "outcome": "Each dopant gives 1 free electron to the host's conduction band, or 3.4×10²⁰ cm⁻³.", "gap_change_eV": -0.048, "conduction_edge": {"shift_eV": -0.081, "weight_kept_percent": 88, "on_the_dopant_percent": 2.3, "split_between": [{"shift_eV": -0.081, "weight_percent": 88}, {"shift_eV": 0.158, "weight_percent": 10}]}, "valence_edge": {"shift_eV": -0.033, "weight_kept_percent": 99, "on_the_dopant_percent": 0.6}, "next_valleys": [{"band": "conduction", "at": "L", "from_the_edge_when_undoped_eV": 0.271, "change_eV": 0.039}], "free_electrons": {"with_the_dopant": {"fermi_level_above_the_conduction_edge_eV": 0.52, "fermi_level_above_the_valence_edge_eV": 1.888, "absorption_edge's_rise_eV": 0.496, "optical_mass_in_electron_masses": 0.194, "unscreened_plasma_energy_eV": 1.56}, "undoped_in_a_uniform_background": {"gap_change_eV": -0.004, "fermi_level_above_the_conduction_edge_eV": 0.479, "absorption_edge's_rise_eV": 0.499, "optical_mass_in_electron_masses": 0.189, "unscreened_plasma_energy_eV": 1.58}, "undoped_with_rigid_bands": {"fermi_level_above_the_conduction_edge_eV": 0.479, "absorption_edge's_rise_eV": 0.503, "optical_mass_in_electron_masses": 0.189, "unscreened_plasma_energy_eV": 1.58, "states_at_the_fermi_level_per_eV_cm3": 2.5e+21}}, "band_at_the_fermi_surface": {"slope_over_the_undoped_band's": 0.97, "at_each_pair_of_k_points": [1.0, 0.96, 0.96, 0.99], "with_only_the_seven_nearest_put_down_to_the_array": 0.96, "with_the_array's_own_slowing": 0.94, "weight_kept_percent": 98, "on_the_dopant_percent": 4.0, "mostly_in_its_shell": "s", "on_the_replaced_atom_when_undoped_percent": 0.6}, "scattering_potential_for_electrons_eV_ang3": 110.0}, "no_result": {"HSE06": "It wasn't run in this cell."}, "agreement": "The methods agree on the number of free carriers. At the undoped lattice the gap narrows in r²SCAN, TASK and LAK. Against the rigid bands', the optical mass changes by no more than 8% in r²SCAN, TASK and LAK."}, "run_times": ["PBEsol relaxation of a doped cell in VASP, 6 runs (64 atoms): 233 to 436 s each on 8 vCPUs (AMD EPYC, Intel Xeon).", "r²SCAN relaxation of a doped cell in VASP, 4 runs (64 to 128 atoms): 1,376 to 5,709 s each on 32 vCPUs (AMD EPYC).", "r²SCAN bands of the doped cell in VASP (128 atoms): 3,761 s on 32 vCPUs (AMD EPYC).", "r²SCAN bands of the undoped cell in VASP (128 atoms): 3,334 s on 32 vCPUs (Intel Xeon).", "r²SCAN bands of the undoped cell with carriers in a uniform background in VASP (128 atoms): 3,228 s on 32 vCPUs (AMD EPYC).", "TASK bands of the doped cell in VASP (128 atoms): 4,243 s on 32 vCPUs (AMD EPYC).", "TASK bands of the undoped cell in VASP (128 atoms): 2,604 s on 32 vCPUs (AMD EPYC).", "TASK bands of the undoped cell with carriers in a uniform background in VASP (128 atoms): 4,359 s on 32 vCPUs (AMD EPYC).", "LAK bands of the doped cell in VASP (128 atoms): 4,573 s on 32 vCPUs (AMD EPYC).", "LAK bands of the undoped cell in VASP (128 atoms): 3,151 s on 32 vCPUs (AMD EPYC).", "LAK bands of the undoped cell with carriers in a uniform background in VASP (128 atoms): 3,075 s on 32 vCPUs (AMD EPYC).", "r²SCAN stress of the doped cell in VASP (128 atoms): 4,618 s on 32 vCPUs (AMD EPYC).", "r²SCAN stress of the undoped cell in VASP (128 atoms): 3,345 s on 32 vCPUs (AMD EPYC)."]}